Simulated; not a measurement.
{"formula": "La3ZnGa3Ge2", "space_group": "P-62m", "property": "orbital make-up of the electronic states", "method": {"name": "r²SCAN, with Löwdin's projections of the states", "program": "our DFT code", "known_error": "In our tests on 61 crystals, our DFT code and VASP agreed within 0.05 eV on a centre and 1 point on a share nine times in ten, but another choice of orbitals often changes a share by 10 to 60% of itself, and typically moves a centre by 0.1 eV, or by 0.3 for an early metal's d and 0.7 for a metal's p."}, "notes": ["Our DFT code projects the states on free atoms' orbitals, made orthogonal by Löwdin's method, and our own script averages over energy, so counts and shares are approximate.", "A shell's centre is the mean energy of the middle 80% of its filled states, over all its element's atoms, and its marks are the means around their 10% and 90% points. Its count includes its share of the bonds, so a formally empty shell has one too.", "In our tests against measurement (in arXiv:1505.05245 and arXiv:2007.11150), r²SCAN put the d states of Zn and Cd 1.6 to 3.2 eV too high.", "Energies are from the Fermi level, and states are counted down to −12 eV, or −17 for La 5d, Zn 3d, Ga 4s, Ga 4p, Ge 4s and Ge 4p. A shell may have gaps between its marks, so its centre is a mean and needn't be a level. Weight in a distant band can pull a mark far out, and the centre too.", "Densities of states are of both spins, and are converged to about 5%, except beside narrow peaks and in dips. Those at the Fermi level are averaged over about 0.1 eV, so beside a steep edge they take in its tail.", "The rest of the states lies in shells that aren't named, such as most elements' outer s, or in no orbital, as between the atoms. Most metals' empty p shells aren't projected on, so their neighbours' counts and shares take in part of that weight.", "The d shell of La is wide enough to take in part of the neighbours' states, so its weight in the filled states and at the Fermi level can be too high.", "The f shell of La is empty in the free atom, so its count is mixed in from other states, and its weight in the filled states and at the Fermi level depends much on the projection."], "values": {"filled_shells": {"La 5d": {"electrons_per_atom": 2.3, "centre_eV": -2.42, "lower_mark_eV": -7.3, "upper_mark_eV": -0.4}, "La 4f": {"electrons_per_atom": 0.2, "centre_eV": -1.65, "lower_mark_eV": -5.2, "upper_mark_eV": -0.3}, "Zn 3d": {"electrons_per_atom": 9.9, "centre_eV": -7.79, "lower_mark_eV": -8.0, "upper_mark_eV": -7.6}, "Ga 4s": {"electrons_per_atom": 1.2, "centre_eV": -6.07, "lower_mark_eV": -8.8, "upper_mark_eV": -2.1}, "Ga 4p": {"electrons_per_atom": 2.1, "centre_eV": -2.81, "lower_mark_eV": -7.5, "upper_mark_eV": -0.7}, "Ge 4s": {"electrons_per_atom": 1.3, "centre_eV": -8.23, "lower_mark_eV": -9.2, "upper_mark_eV": -4.7}, "Ge 4p": {"electrons_per_atom": 2.7, "centre_eV": -2.18, "lower_mark_eV": -5.1, "upper_mark_eV": -0.8}}, "states_at_the_fermi_level_per_eV_per_atom": 0.27, "mean_states_per_eV_per_atom_in_ranges_from_the_fermi_level": {"−1.5 to 0 eV": 0.49, "−0.3 to 0 eV": 0.39, "0 to 0.3 eV": 0.27, "0 to 1.5 eV": 0.6}, "shares_at_the_fermi_level_percent": {"La 5d": 54, "Ga 4p": 19, "Ge 4p": 12, "La 4f": 5, "Ga 4s": 3, "Zn 3d": 1, "the rest": 5}, "states_at_the_fermi_level_per_eV_per_atom_of_its_element": {"La 5d": 0.44, "La 4f": 0.042, "Zn 3d": 0.015, "Ga 4s": 0.024, "Ga 4p": 0.16, "Ge 4s": 0.004, "Ge 4p": 0.15}}, "structure": {"cell": {"a": 7.426, "c": 4.329}, "sites": [["La", "3f", 0.3994, 0, 0], ["Zn", "1a", 0, 0, 0], ["Ga", "3g", 0.7659, 0, 0.5], ["Ge", "2d", "1/3", "2/3", 0.5]], "relaxed_in": "r²SCAN", "starting_structure": "a calculated one from the Alexandria database"}, "ground_state": {"method": "r²SCAN", "program": "our DFT code", "energy_above_hull_meV_per_atom": 152, "magnetic_order": "none"}, "notes_on_the_results": {"notes": ["Within 1.5 eV of the Fermi level the density of states, per eV and atom and averaged over about 0.1 eV, is highest (1.13) at the upper end of that range. Within 1.5 eV of the Fermi level it is lowest (0.23) at −0.90 eV."]}, "run_times": {"this_property": ["Our DFT code, r²SCAN single point with density of states (9 atoms, 288 k-points, 1,500-point k-mesh for the density of states): 25 s on 16 vCPUs (AMD EPYC)."]}}